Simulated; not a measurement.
{"property": "core-level binding energies and their shifts (XPS)", "surface": "hydroxylated wurtzite ZnO(0001), with 5.6 bridging OH per nm²", "species": "SiMe3(NMe2) ((dimethylamino)trimethylsilane), adsorbed whole. Its N is bonded to 1 Zn of the surface. Within the slab 5 Zn–O bonds opened and 2 Zn–O bonds formed.", "structure_from": "r²SCAN+rVV10 in our DFT code relaxed it, after a search with a learned potential. It's the lowest structure found in which the adsorbate stays whole, and its reactions, which may lead lower, weren't searched for. In that functional it lies at -1.00 eV from the clean slab and the free adsorbate.", "series": ["Core levels after adsorption of trimethylsilyl compounds, Me3SiX, on hydroxylated wurtzite ZnO(0001), with 5.6 bridging OH per nm², changing the group X", "Core levels after adsorption of SiMe3(NMe2) on hydroxylated (0001) faces of semiconductors, changing the compound", "Core levels after adsorption of SiMe3(NMe2) on hydroxylated crystalline oxides, changing the oxide"], "slab": "The slab was cut from the bulk crystal, with 4 bilayers, of which the lowest 2 are held. It has one OH for every two top Zn, at places that were sought with the learned potential PET-MAD and ranked in r²SCAN+rVV10. Its back has H on half of the O, which fills its bands. Here its cell has 27 H, 54 O, 48 Zn, Si, 5 C and N in all, on 1.08 nm², which makes 0.92 of the added species per nm². The slab is undoped, so the field of the crystal's spontaneous polarisation isn't screened by carriers.", "definition": "A binding energy is the energy that takes one electron out of that atom's core shell, with the other electrons relaxed and the nuclei held, as in the main line of an X-ray photoelectron spectrum (XPS). It counts from the clean face's vacuum level, with the substrate's own lines held where they are on the clean face, as spectra are aligned in practice. A measured spectrum counts from the sample's Fermi level, and so lies several eV lower, so it's the distances between the lines here, the substrate's included, that compare with one. A shift is this line less the other, so that a positive one is a higher binding energy. Its initial-state part is the change in the depth of the shell's Kohn–Sham level without a hole, and its final-state part is the rest, which is negative where the hole is better screened. Satellites, multiplets and vibrations are left out.", "method": "Plane-wave PAW DFT in VASP 6.6.1, in r²SCAN, HSE06 and PBEsol, all on that one structure, with a cutoff of 450 eV, real-space projectors, Gaussian smearing of 0.05 eV, the Γ point, and the Coulomb kernel cut off across the vacuum. The PAW files are H, O, Zn, Si_GW, C and N_GW. Each energy is the difference of two self-consistent total energies, with and without the hole (ΔSCF). The hole is spherical and has no spin, and the rest of the core is frozen. The runs have no spin. The electron leaves the slab. Our own classical correction turns the thin slab, with a hole in every cell, into a thick solid with one hole. It treats the hole as a charge in a layered dielectric (after Komsa and Pasquarello, Phys. Rev. Lett. 110, 095505, 2013), whose permittivity is the slab's own answer to a field in r²SCAN. With a hole the bands' fillings are held, with few or no empty bands, so VASP's warnings of too few bands and of their order are expected. The energy is minimised until a step gains under 3 meV, or for at most 16 steps (twice, if those still gain over 30), in PBEsol from the ground state's orbitals, and then in each other functional from the last one's. That aims at the state which grows out of the ground state, though where the hole pulls an empty level down, electrons can drift into it. Charges are Bader's, from critic2, and count the hole's own. They're only a rough guide to a shift, since a hole makes its atom's basin swell, and the border between two atoms of one element moves easily. So a species' gain of Bader electrons overstates what the hole draws from the slab, most of all where its atom is bonded to the surface. A bond here is a distance within about 0.4 Å of the sum of two covalent radii.", "scale": "The calculation gives only differences, so each functional is made to match one measured line of each element, which no shift depends on: Si 2p3/2 at 107.1 eV in SiH4 gas (our estimate from the 107.3 eV that Ozaki et al., 2016 give for Si 2p, which we take for the doublet's centre); N 1s at 405.52 eV in NH3 gas (as given by Jana and Herbert, 2023); C 1s at 290.84 eV in CH4 gas (as given by Wang and Chong, 2025); Zn 2p3/2 at 1021.8 eV from the Fermi level in zinc (as given by the X-Ray Data Booklet), with HSE06 made to match r²SCAN on ZnMe2 gas instead; O 1s at 539.9 eV in H2O gas (as given by Ozaki et al., 2016). ", "known_errors": "Our lab check was on OH, water and small molecules on oxides, half of them on TiO₂. r²SCAN missed 14 measured shifts between two lines of one element in one sample by 0.30 eV on average, or 11% of their mean size (HSE06 by 0.31 eV and PBEsol by 0.29 eV), and by 1.1 at most, and had the right sign in 14 of the 14 of 0.2 eV or more. It missed 4 distances between lines of unlike elements by 0.34 eV on average, or 0.16% (HSE06 by 0.26 eV and PBEsol by 0.53 eV), and by 0.5 at most. That met our own marks. It had no case like this one, with such a species on this sort of substrate, so these values' errors may be larger. The scale of Zn is set in a metallic crystal, and carries over to other materials less well. On such scales r²SCAN's binding energies of gases were off from measurements by -0.1 to +0.1 eV for Sn, -1.2 to -0.3 eV for Ti, -1.1 to -0.3 eV for Cr, +0.3 to +0.4 eV for Fe and +0.2 to +0.9 eV for Co (at most 0.3%), and no other element was tested. A distance between such a line and another element's has that error too, and shifts between like compounds should be surer. On the molecules by which we chose the PAW files, r²SCAN's shifts differed on average from those of all-electron PySCF, whose whole core relaxes, by 0.18 eV for Si (7%; 6 molecules; 0.11 eV in the final-state part alone), 0.04 eV for N (1%; 8 molecules; 0.02 eV in the final-state part alone), 0.05 eV for C (1%; 10 molecules; 0.03 eV in the final-state part alone), 0.14 eV for Zn (6%; 3 molecules; 0.29 eV in the final-state part alone) and 0.03 eV for O (2%; 8 molecules; 0.05 eV in the final-state part alone). In tests on a few insulators and semiconductors, a line moved by 0.03 eV on average and 0.16 at most with the holes twice as far apart, at the same coverage (21 holes, in PBEsol); by 0.03 eV on average and 0.10 at most with a thicker slab (9 holes, in PBEsol); by 0.01 eV on average and 0.08 at most with a finer k-mesh (15 holes, in PBEsol); by 0.03 eV on average and 0.13 at most with a cutoff of 600 eV and exact projectors (9 holes, in r²SCAN). Between our thin slabs of one compound, the distance of the substrate's own lines from each other varies by up to about 0.4 eV (0.7 in SrTiO₃). No shift of a surface species from a free molecule was checked against measurements, and such a one also has the error of the face's vacuum level. The lines are for this coverage, and include the field of the species in the other cells. In three PBEsol tests outside metals, a quarter of the coverage moved a line by 0.14 to 0.37 eV, or 14 to 27% of the species' change to the vacuum level. A line also depends on its structure: bonds 0.02 Å shorter moved one molecule's Hf 4f by 0.22 eV.", "not_calculated": "The lines of 2 further sorts of atom in or beside the species.", "substrate": {"about": "Its own lines are of a hole on one atom near the clean slab's middle, which is only 5 Å under its outermost atoms, moved by their initial-state shifts to the mean of that element's atoms there.", "doubt": "This polar slab has a field of its own, which tilted the inner levels by about 0.14 eV a bilayer in a PBEsol test of one ending. That lowers the top's lines against the substrate's own by roughly 0.2 eV, which isn't taken out, and can be most of a shift.", "binding_energy_eV": {"Zn 2p3/2": {"r²SCAN": 1024.07, "HSE06": 1024.06, "PBEsol": 1024.09}, "O 1s": {"r²SCAN": 533.28, "HSE06": 533.11, "PBEsol": 533.52}}, "standard_deviation_of_those_atoms'_levels_in_r²SCAN_eV": {"Zn": 0.13, "O": 0.07}, "electronic_permittivity_in_the_slab's_middle_in_r²SCAN": 4.5, "change_of_the_vacuum_level_from_the_clean_face's_in_r²SCAN_eV": 0.23}, "lines": [{"line": "Si 2p3/2", "atom": "Si1", "which_is": "Si in SiMe3(NMe2), bonded to N and 3 C", "atoms_like_it_with_itself": 1, "bond_lengths_ang": {"N": [1.8], "C": [1.86, 1.86, 1.87]}, "height_over_the_clean_face's_outermost_heavy_atom_ang": 2.1, "binding_energy_eV": {"r²SCAN": 104.88, "HSE06": 104.92, "PBEsol": 104.81}, "shifts": [{"from": "free SiMe3(NMe2)'s Si bonded to N and 3 C", "eV": {"r²SCAN": -0.97, "HSE06": -0.96, "PBEsol": -1.05}, "initial-state_part_in_r²SCAN_eV": 0.17, "final-state_part_in_r²SCAN_eV": -1.14}], "in_r²SCAN": {"bader_charge_without_and_with_the_hole_e": [2.85, 2.06], "species'_gain_of_bader_electrons_with_the_hole": 0.13, "correction_for_the_hole's_images_already_included_eV": 3.42}}, {"line": "N 1s", "atom": "N2", "which_is": "N in SiMe3(NMe2), bonded to 2 C and Si, and to Zn of the surface", "atoms_like_it_with_itself": 1, "bond_lengths_ang": {"C": [1.48, 1.49], "Si": [1.8], "surface Zn": [2.22]}, "height_over_the_clean_face's_outermost_heavy_atom_ang": 1.1, "binding_energy_eV": {"r²SCAN": 403.02, "HSE06": 403.1, "PBEsol": 403.11}, "shifts": [{"from": "free SiMe3(NMe2)'s N bonded to 2 C and Si", "eV": {"r²SCAN": -0.72, "HSE06": -0.67, "PBEsol": -0.78}, "initial-state_part_in_r²SCAN_eV": 0.83, "final-state_part_in_r²SCAN_eV": -1.55}], "in_r²SCAN": {"bader_charge_without_and_with_the_hole_e": [-1.46, -1.31], "species'_gain_of_bader_electrons_with_the_hole": 0.18, "correction_for_the_hole's_images_already_included_eV": 3.28}}, {"line": "C 1s", "atom": "C3", "which_is": "C in SiMe3(NMe2), bonded to 3 H and N", "atoms_like_it_with_itself": 2, "bond_lengths_ang": {"H": [1.09, 1.09, 1.1], "N": [1.49]}, "height_over_the_clean_face's_outermost_heavy_atom_ang": 1.5, "binding_energy_eV": {"r²SCAN": 289.32, "HSE06": 289.36, "PBEsol": 289.22}, "shifts": [{"from": "free SiMe3(NMe2)'s C bonded to 3 H and N", "eV": {"r²SCAN": -1.84, "HSE06": -1.81, "PBEsol": -1.92}, "initial-state_part_in_r²SCAN_eV": -0.43, "final-state_part_in_r²SCAN_eV": -1.41}], "in_r²SCAN": {"bader_charge_without_and_with_the_hole_e": [0.24, -0.83], "species'_gain_of_bader_electrons_with_the_hole": 0.13, "range_of_the_like_atoms'_initial-state_shifts_from_this_one_eV": [0.0, 0.22], "correction_for_the_hole's_images_already_included_eV": 3.3}}, {"line": "C 1s", "atom": "C4", "which_is": "C in SiMe3(NMe2), bonded to 3 H and Si", "atoms_like_it_with_itself": 3, "bond_lengths_ang": {"H": [1.09, 1.09, 1.09], "Si": [1.86]}, "height_over_the_clean_face's_outermost_heavy_atom_ang": 2.2, "binding_energy_eV": {"r²SCAN": 288.4, "HSE06": 288.45, "PBEsol": 288.39}, "shifts": [{"from": "free SiMe3(NMe2)'s C bonded to 3 H and Si", "eV": {"r²SCAN": -1.27, "HSE06": -1.25, "PBEsol": -1.35}, "initial-state_part_in_r²SCAN_eV": -0.09, "final-state_part_in_r²SCAN_eV": -1.18}], "in_r²SCAN": {"bader_charge_without_and_with_the_hole_e": [-0.8, -1.42], "species'_gain_of_bader_electrons_with_the_hole": 0.11, "range_of_the_like_atoms'_initial-state_shifts_from_this_one_eV": [-0.03, 0.06], "correction_for_the_hole's_images_already_included_eV": 3.42}}, {"line": "Zn 2p3/2", "atom": "Zn5", "which_is": "surface Zn bonded to 3 O, and to N of the species", "atoms_like_it_with_itself": 1, "bond_lengths_ang": {"O": [1.98, 1.98, 1.98], "species N": [2.22]}, "height_over_the_clean_face's_outermost_heavy_atom_ang": -1.2, "binding_energy_eV": {"r²SCAN": 1024.8, "HSE06": 1024.88, "PBEsol": 1024.71}, "shifts": [{"from": "the substrate's own line", "eV": {"r²SCAN": 0.73, "HSE06": 0.82, "PBEsol": 0.62}, "initial-state_part_in_r²SCAN_eV": 0.68, "final-state_part_in_r²SCAN_eV": 0.05}], "in_r²SCAN": {"bader_charge_without_and_with_the_hole_e": [1.26, 1.81], "correction_for_the_hole's_images_already_included_eV": 2.99}}, {"line": "O 1s", "atom": "O6", "which_is": "surface O bonded to H and Zn", "atoms_like_it_with_itself": 1, "bond_lengths_ang": {"H": [0.96], "Zn": [1.93]}, "hydrogen_bonds": ["accepted from O, 2.02 Å from the H"], "height_over_the_clean_face's_outermost_heavy_atom_ang": 0.6, "binding_energy_eV": {"r²SCAN": 533.66, "HSE06": 533.57, "PBEsol": 533.74}, "shifts": [{"from": "the substrate's own line", "eV": {"r²SCAN": 0.38, "HSE06": 0.45, "PBEsol": 0.22}, "initial-state_part_in_r²SCAN_eV": -0.74, "final-state_part_in_r²SCAN_eV": 1.12}], "in_r²SCAN": {"bader_charge_without_and_with_the_hole_e": [-1.29, -0.83], "correction_for_the_hole's_images_already_included_eV": 3.11}}, {"line": "Zn 2p3/2", "atom": "Zn7", "which_is": "surface Zn bonded to 5 O", "atoms_like_it_with_itself": 2, "bond_lengths_ang": {"O": [2.03, 2.04, 2.06, 2.15, 2.17]}, "height_over_the_clean_face's_outermost_heavy_atom_ang": -1.1, "binding_energy_eV": {"r²SCAN": 1024.26, "HSE06": 1024.28, "PBEsol": 1024.19}, "shifts": [{"from": "the substrate's own line", "eV": {"r²SCAN": 0.19, "HSE06": 0.22, "PBEsol": 0.1}, "initial-state_part_in_r²SCAN_eV": -0.25, "final-state_part_in_r²SCAN_eV": 0.44}], "in_r²SCAN": {"bader_charge_without_and_with_the_hole_e": [1.36, 1.94], "range_of_the_like_atoms'_initial-state_shifts_from_this_one_eV": [0.0, 0.09], "correction_for_the_hole's_images_already_included_eV": 2.95}}, {"line": "Zn 2p3/2", "atom": "Zn8", "which_is": "surface Zn bonded to 4 O", "atoms_like_it_with_itself": 1, "bond_lengths_ang": {"O": [1.96, 1.97, 2.03, 2.04]}, "height_over_the_clean_face's_outermost_heavy_atom_ang": -1.3, "binding_energy_eV": {"r²SCAN": 1024.34, "HSE06": 1024.39, "PBEsol": 1024.3}, "shifts": [{"from": "the substrate's own line", "eV": {"r²SCAN": 0.27, "HSE06": 0.33, "PBEsol": 0.21}, "initial-state_part_in_r²SCAN_eV": 0.11, "final-state_part_in_r²SCAN_eV": 0.16}], "in_r²SCAN": {"bader_charge_without_and_with_the_hole_e": [1.27, 1.85], "correction_for_the_hole's_images_already_included_eV": 2.95}}, {"line": "Zn 2p3/2", "atom": "Zn9", "which_is": "surface Zn bonded to 4 O", "atoms_like_it_with_itself": 1, "bond_lengths_ang": {"O": [1.94, 1.95, 2.0, 2.13]}, "height_over_the_clean_face's_outermost_heavy_atom_ang": -1.4, "binding_energy_eV": {"r²SCAN": 1024.69, "HSE06": 1024.74, "PBEsol": 1024.62}, "shifts": [{"from": "the substrate's own line", "eV": {"r²SCAN": 0.62, "HSE06": 0.68, "PBEsol": 0.53}, "initial-state_part_in_r²SCAN_eV": 0.49, "final-state_part_in_r²SCAN_eV": 0.13}], "in_r²SCAN": {"bader_charge_without_and_with_the_hole_e": [1.28, 1.86], "correction_for_the_hole's_images_already_included_eV": 2.95}}], "agreement_of_the_functionals": {"shifts_whose_sign_they_agree_on": 9, "shifts_whose_sign_they_disagree_on": 0, "their_mean_span": "0.14 eV, or 18% of the shifts' mean size"}, "clean_face's_top_atoms'_binding_energies_in_r²SCAN_eV": ["O bonded to H and 3 Zn, 0.0 Å deep: 534.63", "Zn bonded to 5 O, 1.1 Å deep: 1024.53", "Zn bonded to 4 O, 1.4 Å deep: 1024.38", "O bonded to 4 Zn, 1.7 Å deep: 533.29", "O bonded to 4 Zn, 2.1 Å deep: 533.06"], "structure": {"about": "In Å, with z along the outward normal. The atoms with lines are numbered, and the rest of the species and the slab's nearest atoms follow.", "cell_ang": [[11.174, 0.0, 0.0], [-5.587, 9.677, 0.0], [0.0, 0.0, 26.0]], "atoms": ["Si1 0.00 0.00 0.00", "N2 -1.22 0.86 -1.02", "C3 -1.27 2.29 -0.61", "C4 1.53 1.05 0.09", "Zn5 -1.11 1.00 -3.23", "O6 -4.14 3.18 -1.48", "Zn7 -1.08 7.65 -3.19", "Zn8 -1.27 4.41 -3.34", "Zn9 -1.14 -2.35 -3.44", "H 1.34 2.00 0.59", "H 2.30 0.52 0.66", "H 1.94 1.26 -0.91", "C -0.69 -0.20 1.73", "H 0.12 -0.51 2.39", "H -1.46 -0.97 1.79", "H -1.10 0.73 2.14", "C 0.39 -1.71 -0.63", "H -0.49 -2.27 -0.93", "H 0.87 -2.28 0.17", "H 1.10 -1.72 -1.47", "C -2.55 0.25 -0.79", "H -1.34 2.40 0.49", "H -2.17 2.75 -1.02", "H -0.38 2.81 -0.96", "H -2.55 -0.79 -1.12", "H -3.31 0.82 -1.34", "H -2.84 0.29 0.27", "H -5.02 3.05 -1.13", "Zn -4.04 2.67 -3.34", "O -2.93 -2.06 -4.14", "O -0.05 -3.90 -3.91", "O -0.20 5.95 -3.91", "O -3.00 4.08 -4.20", "O -0.15 -0.65 -3.78", "O -0.23 2.71 -3.72", "O -2.99 1.02 -3.84", "H -2.88 4.75 -1.41", "O -0.27 9.29 -4.06", "O -2.37 5.40 -1.93", "H 3.18 2.87 -1.12", "O -2.94 7.41 -4.05", "O -2.09 -3.68 -2.08", "O -2.17 9.17 -2.12", "H -2.11 -3.68 -1.12", "O 0.79 7.71 -2.09", "H -2.24 9.16 -1.16", "O 3.30 2.78 -2.07", "Zn -3.77 9.06 -3.48", "H 0.80 7.78 -1.13", "Zn 1.55 9.07 -3.46", "Zn -3.74 5.74 -3.39"]}, "run_times": ["the ground state of a slab in VASP, in PBEsol and then r²SCAN and then HSE06, with its answer to a field (136 atoms): 1,658 s on 16 vCPUs (Intel Xeon).", "a core hole of a slab in VASP, in PBEsol and then r²SCAN and then HSE06, 9 runs (136 atoms): 1,301 to 2,352 s each on 16 vCPUs (AMD EPYC, Intel Xeon)."]}